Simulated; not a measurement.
{"formula": "MgS2O6F2", "space_group": "P-3", "property": "electronic permittivity and Born charges", "method": {"name": "HSE06 perturbation theory, with the ions held, on the structure from r²SCAN+rVV10", "program": "dft", "known_error": "In our tests of HSE06 on 19 crystals without moments, the electronic permittivity was typically 2% from the measured one, and at worst 35% too low."}, "notes": ["The indices and the reflectance, at normal incidence, hold well below the gap and above the vibrations, and the polarisability is by Clausius and Mossotti's relation. A single permittivity is a mean over directions, and the single index and the reflectance follow from the mean electronic permittivity. The principal indices are listed lowest first, and the birefringence is their spread.", "Tensors have x along a and y in the plane of a and b, and a Born tensor is that of the atom at its site's listed position, with a row for each direction of the field.", "The structure's stability wasn't tested in HSE06.", "The remaining notes are on the crystal's structure and ground state.", "The gap in r²SCAN+rVV10 is typically 20 to 30% too narrow, by our tests."], "structure": {"cell": {"a": 5.038, "c": 6.515}, "sites": [["Mg", "1a", 0, 0, 0], ["S", "2d", "1/3", "2/3", 0.2345], ["O", "6g", 0.0851, 0.3654, 0.1827], ["F", "2d", "1/3", "2/3", 0.4734]], "relaxed_in": "r²SCAN+rVV10", "starting_structure": "a guess, made by putting other elements into another crystal's structure, and relaxing or resizing it with learned potentials"}, "values": {"electronic_permittivity": 2.11, "refractive_index": 1.45, "principal_refractive_indices": [1.423, 1.467, 1.467], "birefringence": 0.045, "reflectance_below_the_gap": 0.034, "electronic_polarisability_Å3_per_formula_unit": 9.23, "electronic_permittivity_tensor": [[2.15, 0, 0], [0, 2.15, 0], [0, 0, 2.02]], "born_charges_e": [{"site": "Mg", "mean": 2.33, "tensor": [[2.48, 0.31, 0], [-0.31, 2.48, 0], [0, 0, 2.03]]}, {"site": "S", "mean": 3.43, "tensor": [[3.54, -0.16, 0], [0.16, 3.54, 0], [0, 0, 3.2]]}, {"site": "O", "mean": -1.26, "tensor": [[-0.98, -0.22, -0.04], [-0.23, -1.92, -0.36], [-0.06, -0.39, -0.9]]}, {"site": "F", "mean": -0.8, "tensor": [[-0.44, 0, 0], [0, -0.44, 0], [0, 0, -1.52]]}]}, "ground_state": {"method": "r²SCAN+rVV10", "program": "dft", "energy_above_hull_meV_per_atom": 0, "magnetic_order": "none"}, "run_times": {"this_property": ["HSE06 single point (11 atoms, 18 k-points): 8 s on 16 vCPUs (AMD EPYC).", "HSE06 DFPT permittivity and Born charges with their ground state (11 atoms, 18 k-points, further k-points of its own for the field's response): 22 s on 16 vCPUs (AMD EPYC).", "Together these used 8.0 vCPU-minutes."]}}